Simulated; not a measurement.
{"formula": "Rb2AgNbS4", "space_group": "Fddd", "property": "point defect", "of": {"defect": "W on Nb's site"}, "method": {"name": "r²SCAN+rVV10 supercell at one k-point, searched from several starting structures in PBEsol, corrected for its size, and set against HSE06's band edges", "program": "VASP 6.6.1, with our DFT code for the band edges and the permittivity, and pydefect 0.10.1 for the correction"}, "notes": ["Charges from +1 to −1 were calculated, in a supercell of 48 atoms whose images lie 11.1 Å apart. There, at one mean-value k-point, away from Γ, VASP relaxed ten defect structures with PBEsol, and then, with r²SCAN+rVV10, the best at each charge that the defect held. A relaxation stops, often at its first step in the second functional, once it is predicted to gain under 4 meV more in the first or 8 meV in the second, and that gain is counted. One that runs out of steps may have up to 50 meV left. The size correction (after Kumagai and Oba) uses a static permittivity of 5.6 to 7.9 by axis.", "Where W has a partly filled d or f shell, its levels are less sure, since r²SCAN misplaces such a shell.", "Spin–orbit coupling is left out, though it is strong in the 5d shell of W, so any level or spin that involves that shell is less sure.", "The remaining notes are on the crystal's structure and ground state.", "r²SCAN+rVV10 puts Cu's and Ag's filled d levels too high, so such a compound's gap is typically 0.6 to 1.1 eV too narrow, and can close."], "values": {"host_band_gap_eV": 3.13, "stable_charges": [1, 0, -1], "transition_levels": [{"charges": "+1/0", "above_valence_band_eV": 1.84, "below_conduction_band_eV": 1.29}, {"charges": "0/-1", "above_valence_band_eV": 2.88, "below_conduction_band_eV": 0.25}], "formation_energy_with_fermi_level_at_valence_band_top_eV": {"+1": -0.74, "0": 1.1, "-1": 3.98}, "formation_energy_with_fermi_level_in_mid_gap_eV": 0.82, "growth_for_these_energies": {"favours_the_defect": "most", "chemical_potentials_from_elements_at_0_K_eV": {"W": -1.87, "Nb": -3.2}, "in_equilibrium_with": ["elemental Ag", "solid Rb₂WS₄ from the Materials Project"]}, "unpaired_electrons": {"+1": 0, "0": 1, "-1": 2}, "capture_of_a_carrier": {"charge_before": 0, "captures": "hole", "zero_phonon_line_eV": 1.84, "relaxation_energy_eV": 0.32, "mean_phonon_energy_meV": 42, "huang_rhys_factor": 7.6, "classical_barrier_to_nonradiative_capture_eV": 1.8, "emission_peak_if_radiative_eV": 1.52, "emission_width_at_300_K_eV": 0.33}}, "structure": {"origin_choice": 2, "cell": {"a": 5.906, "b": 13.459, "c": 23.266}, "sites": [["Rb", "16g", 0.125, 0.125, 0.4443], ["Ag", "8a", 0.125, 0.125, 0.125], ["Nb", "8b", 0.125, 0.125, 0.625], ["S", "32h", 0.0917, 0.2737, 0.9322]], "relaxed_in": "r²SCAN+rVV10", "starting_structure": "a measured one from the Crystallography Open Database"}, "ground_state": {"method": "r²SCAN+rVV10", "program": "our DFT code", "energy_above_hull_meV_per_atom": 0, "magnetic_order": "none"}, "notes_on_the_results": {"notes": ["Aligned by the mean electrostatic potential, HSE06's valence-band top lies 0.38 eV below r²SCAN+rVV10's, and its conduction-band bottom 0.31 eV above r²SCAN+rVV10's, whose gap is 2.45 eV with the supercell's settings. Unless it is said below, a deep level stays put while those edges move, so its depth changes by that edge's shift.", "At a charge of +1, it has 4 S at 2.22 Å, where Nb had 4 S at 2.29 Å. At a charge of 0, with one unpaired electron and 84% of the atoms' spin on one W, it has 4 S at 2.26 Å, where Nb had 4 S at 2.29 Å. At a charge of −1, with two unpaired electrons and 72% of the atoms' spin on one W, it has 4 S at 2.29 Å, where Nb had 4 S at 2.29 Å.", "At a charge of 0 the defect can capture a hole from the valence-band top, which frees 1.84 eV. The atoms then move, by 2.5 amu^½ Å in mass-weighted distance, and give 0.32 eV to phonons, so the emission peaks at 1.52 eV. Of that relaxation, 0.16 eV is the correction for the cell's size, mostly for the ions' polarisation beyond it. The motion and its forces are only those within the cell. By the forces that set off that motion, the phonons' mean energy is 42 meV, and so the Huang–Rhys factor is 7.6. That makes the band 0.27 eV wide at half its height in the cold, and 0.33 eV at 300 K. The two states' parabolas cross 1.8 eV up, which is the classical barrier to capture without light. Any error in HSE06's gap passes into these energies. Stiff modes rule the phonons' mean energy, so the Huang–Rhys factor is a lower bound. This isn't the light of a transition within W's own d or f shells, which wasn't calculated. In our tests in GaN, this method's emission peaks were 0.15 to 0.9 eV too low.", "With the Fermi level less than 0.74 eV above the valence-band top its energy is below zero, so it would form until it had pushed the Fermi level back.", "The level (0/−1) lies inside r²SCAN's own conduction band, and would leave the gap if it moved with that edge to HSE06's. By this method, the last electron at a charge of −1 is bound hardly more deeply, if at all, than one that traps itself in the perfect crystal, which gains 0.17 eV with its self-interaction avoided. So it may belong or pass to the host, and that charge may not be stable. Each charge's spin was chosen at a k-point that splits degenerate levels, and in PBEsol unless another came close there, so a higher one may be the true one. Only the nearest neighbours are listed, so longer bonds may be left out. HSE06 often makes so wide a gap too narrow, by a few tenths of an eV or, in the widest, by over 2 eV, so levels may lie further from one edge or both than is given, and one just inside the true gap may be missed. The edges' error also passes into the formation energies of charged states, and of those with a shallow or localised carrier."], "on_the_method": {"known_error": "Twenty donors' levels were 0.15 eV from measured ones on average, but the seven deeper than 0.1 eV were 0.4 off and the worst 1.4; formation energies were 0.5 eV off for Schottky and Frenkel pairs, nearly all in halides, and a like calculation of neutral oxygen vacancies was 0.8 eV off."}}, "run_times": {"this_property": ["Our DFT code, r²SCAN single point, 2 runs (16 atoms): 11 s (20 k-points) and 24 s (120 k-points) on 4 vCPUs (AMD EPYC).", "Our DFT code, r²SCAN single point with band energies (16 atoms, 20 k-points, bands at 64 k-points): 11 s on 16 vCPUs (AMD EPYC).", "Our DFT code, r²SCAN single point with band energies (16 atoms, 20 k-points, bands at 20 k-points): 22 s on 4 vCPUs (AMD EPYC).", "Our DFT code, HSE06 single point with band energies (16 atoms, 24 k-points, bands at 2 k-points): 3.4 min on 16 vCPUs (AMD EPYC).", "Our DFT code, r²SCAN single point with band energies (16 atoms, 75 k-points, bands at 4 k-points): 19 s on 4 vCPUs (AMD EPYC).", "Our DFT code, r²SCAN DFPT Γ-point phonons, permittivity and Born charges with their ground state (16 atoms, 40 k-points, further k-points of its own for the field's response): 55 s on 16 vCPUs (AMD EPYC).", "pydefect, finite-size charge corrections, 12 runs: 2 to 3 s each on 4 vCPUs, summing to 30 s.", "Its runs, timed or not, include those on the perfect crystal, and any on an element, but not those behind its hull of competing phases."]}}